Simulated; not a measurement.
{"formula": "La4AsP2N", "space_group": "Cmcm", "property": "orbital make-up of the electronic states", "method": {"name": "r²SCAN+rVV10, with Löwdin's projections of the states", "program": "our DFT code", "known_error": "In our tests on 61 crystals, our DFT code and VASP agreed within 0.05 eV on a centre and 1 point on a share nine times in ten, but another choice of orbitals often changes a share by 10 to 60% of itself, and typically moves a centre by 0.1 eV, or by 0.3 for an early metal's d and 0.7 for a metal's p."}, "notes": ["Our DFT code projects the states on free atoms' orbitals, made orthogonal by Löwdin's method, and our own script averages over energy, so counts and shares are approximate.", "A shell's centre is the mean energy of the middle 80% of its filled states, over all its element's atoms, and its marks are the means around their 10% and 90% points. Its count includes its share of the bonds, so a formally empty shell has one too.", "What a shell has below the lowest energy that is counted, as in the 2s bands of N, O and F, is left out, so its count can be short.", "Energies are from the valence-band top, and states are counted down to −12 eV, or −17 for As 4s. A shell may have gaps between its marks, so its centre is a mean and needn't be a level. Weight in a distant band can pull a mark far out, and the centre too.", "The shares of the highest filled and the lowest empty state are means over any states that are degenerate with them. Those within 0.3 eV can differ, since a flatter band nearby can outweigh that state.", "The rest of the states lies in shells that aren't named, such as most elements' outer s, or in no orbital, as between the atoms. Most metals' empty p shells aren't projected on, so their neighbours' counts and shares take in part of that weight.", "The d shell of La is wide enough to take in part of the neighbours' states, so its weight in the filled states can be too high.", "The f shell of La is empty in the free atom, so its count is mixed in from other states, and its weight in the filled states depends much on the projection.", "r²SCAN puts the empty f levels of La too low, so their share of the lowest empty states can be too high."], "caution": "The crystal's structure or ground state is in some doubt; see the notes after the results.", "values": {"filled_shells": {"La 5d": {"electrons_per_atom": 1.8, "centre_eV": -2.43, "lower_mark_eV": -8.3, "upper_mark_eV": -1.0}, "La 4f": {"electrons_per_atom": 0.2, "centre_eV": -1.34, "lower_mark_eV": -4.5, "upper_mark_eV": -0.5}, "As 4s": {"electrons_per_atom": 1.6, "centre_eV": -9.35, "lower_mark_eV": -9.6, "upper_mark_eV": -9.1}, "As 4p": {"electrons_per_atom": 4.0, "centre_eV": -1.27, "lower_mark_eV": -2.3, "upper_mark_eV": -0.5}, "P 3p": {"electrons_per_atom": 3.8, "centre_eV": -1.74, "lower_mark_eV": -2.7, "upper_mark_eV": -0.8}, "N 2p": {"electrons_per_atom": 3.8, "centre_eV": -1.9, "lower_mark_eV": -2.7, "upper_mark_eV": -0.8}}, "shares_within_0.3_eV_of_the_valence_band_top_percent": {"As 4p": 53, "P 3p": 16, "La 5d": 13, "La 4f": 10, "N 2p": 5, "the rest": 3}, "shares_within_0.3_eV_of_the_conduction_band_bottom_percent": {"La 5d": 78, "As 4p": 5, "La 4f": 5, "P 3p": 4, "N 2p": 3, "the rest": 6}, "shares_of_the_highest_filled_state_percent": {"As 4p": 50, "P 3p": 22, "La 4f": 16, "N 2p": 7, "La 5d": 4, "the rest": 2}, "shares_of_the_lowest_empty_state_percent": {"La 5d": 85, "As 4p": 4, "N 2p": 3, "La 4f": 2, "the rest": 6}}, "structure": {"cell": {"a": 4.225, "b": 14.045, "c": 14.672}, "sites": [["La", "4a", 0, 0, 0], ["La", "4c", 0, 0.4348, 0.25], ["La", "8f", 0, 0.2631, 0.6303], ["As", "4c", 0, 0.1109, 0.25], ["P", "8f", 0, 0.3676, 0.0524], ["N", "4c", 0, 0.843, 0.25]], "relaxed_in": "r²SCAN+rVV10", "starting_structure": "a calculated one from the Alexandria database"}, "ground_state": {"method": "r²SCAN+rVV10", "program": "our DFT code", "energy_above_hull_meV_per_atom": 115, "magnetic_order": "none"}, "notes_on_the_results": {"notes": ["The remaining notes are on the crystal's structure and ground state.", "In r²SCAN+rVV10, a gap as narrow as this crystal's is often half the real one, or less."]}, "run_times": {"this_property": ["Our DFT code, r²SCAN+rVV10 single point with density of states (16 atoms, 147 k-points, 784-point k-mesh for the density of states): 75 s on 16 vCPUs (AMD EPYC)."]}}